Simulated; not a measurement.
{"formula": "SrZrSi2O7", "space_group": "P2_1/c", "property": "Seebeck coefficient against doping and temperature", "of": {"carriers": "holes"}, "method": {"name": "Boltzmann equation at a constant relaxation time, on HSE06's bands with spin–orbit coupling, as our own script fitted them to its levels and r²SCAN's", "program": "The DFT code and BoltzTraP2 26.3.1", "known_error": "In our only tests with gaps over 1 eV in r²SCAN, on three oxides and TiCoSb, whose gaps reach 2.2 eV, it fell short of all 14 measured coefficients, typically by a third."}, "notes": ["BoltzTraP2 interpolated the bands from 39 k-points that symmetry leaves distinct, and misses further points near the edges by about 3 meV.", "Each mass is that of one parabolic band with as many holes and the same conductivity or Seebeck coefficient.", "While one sign of carrier conducts, the coefficient depends on how the relaxation time changes with energy, and not on its length. The second set of values has scattering in proportion to the density of states, which in doped crystals missed measurements by more, nearly always falling short, and sometimes had the wrong sign.", "Doping only moves the Fermi level in the static crystal's bands, which is crude at 10²¹ per cm³. Phonon drag and polarons are left out, and whether the crystal can be so doped or so heated isn't calculated.", "The remaining notes are on the crystal's structure and ground state.", "The gap in r²SCAN is typically 20 to 30% too narrow, by our tests."], "caution": "Some of these results are doubtful; see the notes after them.", "values": {"net_doping_per_cm3": [1e+18, 1e+19, 1e+20, 1e+21], "seebeck_coefficient_microvolt_per_K": {"300 K": [678, 479, 282, 91], "600 K": [745, 546, 348, 154], "900 K": [788, 590, 392, 196]}, "seebeck_coefficient_with_scattering_by_density_of_states_microvolt_per_K": {"300 K": [639, 440, 243, 52], "600 K": [709, 511, 313, 117], "900 K": [755, 557, 358, 162]}, "seebeck_coefficient_by_axis_microvolt_per_K": {"best conducting": {"300 K": [678, 479, 281, 82], "600 K": [732, 533, 335, 135], "900 K": [770, 571, 373, 175]}, "second": {"300 K": [673, 475, 278, 99], "600 K": [753, 554, 357, 165], "900 K": [795, 597, 399, 203]}, "third": {"300 K": [738, 540, 348, 193], "600 K": [846, 648, 450, 255], "900 K": [884, 685, 487, 289]}}, "conductivity_over_relaxation_time_1e18_per_ohm_m_s": {"300 K": [0.0052, 0.052, 0.51, 3.7], "600 K": [0.0029, 0.029, 0.28, 2.3], "900 K": [0.0019, 0.019, 0.19, 1.6]}, "conductivity_over_relaxation_time_by_axis_1e18_per_ohm_m_s": {"best conducting": {"300 K": [0.01, 0.1, 0.98, 7.3], "600 K": [0.0053, 0.053, 0.52, 4.1], "900 K": [0.0032, 0.032, 0.32, 2.7]}, "second": {"300 K": [0.0052, 0.052, 0.5, 3.5], "600 K": [0.0029, 0.029, 0.29, 2.4], "900 K": [0.002, 0.02, 0.2, 1.7]}, "third": {"300 K": [0.00041, 0.0041, 0.04, 0.41], "600 K": [0.00046, 0.0046, 0.046, 0.48], "900 K": [0.00048, 0.0048, 0.048, 0.49]}}, "fermi_level_below_the_valence_band_top_eV": {"300 K": [-0.15, -0.09, -0.03, 0.05], "600 K": [-0.37, -0.25, -0.13, 0.01], "900 K": [-0.6, -0.42, -0.24, -0.05]}, "conductivity_mass_in_electron_masses": {"300 K": [5.4, 5.4, 5.6, 7.6], "600 K": [9.7, 9.8, 10, 12], "900 K": [15, 15, 15, 17]}, "seebeck_mass_in_electron_masses": {"300 K": [4.2, 4.2, 4.1, 3.2], "600 K": [3.5, 3.5, 3.5, 3.2], "900 K": [3.3, 3.3, 3.3, 3.1]}, "highest_power_factor_over_relaxation_time_1e10_W_per_m_K2_s": {"300 K": 5.1, "600 K": 5.8, "900 K": 6.3}, "doping_at_that_power_factor_per_cm3": {"300 K": 3e+20, "600 K": 6e+20, "900 K": 1e+21}, "seebeck_coefficient_at_that_power_factor_microvolt_per_K": {"300 K": 188, "600 K": 195, "900 K": 196}, "gap_of_these_bands_eV": 6.72}, "structure": {"cell": {"a": 7.782, "b": 8.085, "c": 10.087, "beta": 111.87}, "sites": [["Sr", "4e", 0.2168, 0.0181, 0.2052], ["Zr", "4e", 0.2437, 0.0112, 0.7543], ["Si", "4e", 0.1754, 0.7139, 0.9599], ["Si", "4e", 0.4353, 0.2477, 0.5421], ["O", "4e", 0.0251, 0.5921, 0.8498], ["O", "4e", 0.1317, 0.5944, 0.406], ["O", "4e", 0.196, 0.7053, 0.1251], ["O", "4e", 0.3103, 0.2301, 0.8752], ["O", "4e", 0.3285, 0.1345, 0.6176], ["O", "4e", 0.3678, 0.6553, 0.9384], ["O", "4e", 0.4884, 0.079, 0.1296]], "relaxed_in": "r²SCAN", "starting_structure": "a measured one from the Crystallography Open Database"}, "ground_state": {"method": "r²SCAN", "program": "dft", "energy_above_hull_meV_per_atom": 9, "magnetic_order": "none"}, "notes_on_the_results": {"notes": ["The holes are so heavy that they may hop rather than move in bands, which the calculation assumes.", "The bands are r²SCAN's, corrected by a fit to HSE06's own levels at 34 k-points. Near the edges the fit misses a point that is left out of it by about 5 meV, on average.", "The bands have a gap of 6.72 eV, against a gap of 5.53 eV in r²SCAN with spin–orbit coupling.", "Within 0.3 eV of their top, the valence bands have maxima at Γ (one valley), at the zone-boundary point k = (0.5, 0.5, 0) (one valley, 0.09 eV lower), at the zone-boundary point k = (0.5, 0.5, −0.5) (one valley, 0.17 eV lower), at the zone-boundary point k = (0, 0.5, 0.5) (one valley, 0.18 eV lower) and further off at other points. Here k is in the reciprocal axes of the conventional cell. Near the conduction band's bottom the fit misses one of HSE06's own levels by 33 meV. Valleys with a barrier of under 15 meV between them count as one.", "The values without an axis are for grains of all orientations side by side. In so low a symmetry the axes are the conductivity's principal ones, which are found anew at each doping and temperature. It can conduct under 5% as well along the third as it does at best, so the coefficient there is of little use.", "The highest power factor is sought among the dopings of 10¹⁷ to 10²¹ per cm³ that give the coefficient the carriers' own sign, and leave the Fermi level within 0.5 eV of the gap. At 900 K it is still rising at one of those limits."]}, "run_times": {"this_property": ["r²SCAN+SOC single point with band energies, 4 runs (44 atoms, 3×3×3 k-mesh): from 23 s (bands at 4 k-points) to 79 s (bands at 37 k-points) on 16 vCPUs, summing to 3.6 min.", "Gaussian-process model of a hybrid's correction to the bands, 3 runs: 1 to 2 s each on 4 vCPUs (AMD EPYC), summing to 5 s.", "HSE06+SOC single point with band energies, 5 runs (44 atoms, 6 k-points, bands at 6 k-points, light settings): 92 s to 3.4 min each on 32 vCPUs, summing to 13 min.", "BoltzTraP2, band interpolation and Boltzmann transport (44 atoms, 36 bands, 39 irreducible k-points): 5 s on 4 vCPUs (AMD EPYC).", "BoltzTraP2, band interpolation and search for valleys (44 atoms, 36 bands, 39 irreducible k-points): 2 s on 4 vCPUs (AMD EPYC).", "Together these used 7.9 vCPU-hours."]}}